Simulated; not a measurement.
{"formula": "Ba2HfS4", "space_group": "Pnma", "property": "Bader charges", "method": {"name": "r²SCAN+rVV10, with Bader's analysis of the density", "program": "our DFT code", "known_error": "In our tests on over 100 crystals, our DFT code's and VASP's mean charges of an element differed by 0.01 e in the median, and by about 0.3 e at most, in perchlorates, where our DFT code's match a calculation with all the electrons."}, "notes": ["A Bader charge is not an oxidation state: in a salt it's usually smaller, and in an alloy it also counts how the atoms share the space.", "Our own script averages the atoms' charges, and gives any maximum of the density on a bond between two like atoms of a non-metal or metalloid to those atoms.", "The values leave out spin–orbit coupling.", "The remaining notes are on the crystal's structure and ground state.", "The gap in r²SCAN+rVV10 is typically 20 to 30% too narrow, by our tests."], "values": {"mean_charges_e": {"Ba": 1.53, "Hf": 2.05, "S": -1.28}, "mean_basin_volumes_Å3": {"Ba": 27.9, "Hf": 14.4, "S": 33.5}}, "structure": {"cell": {"a": 9.15, "b": 7.03, "c": 12.709}, "sites": [["Ba", "4c", 0.0218, 0.25, 0.1795], ["Ba", "4c", 0.375, 0.25, 0.931], ["Hf", "4c", 0.2807, 0.25, 0.5729], ["S", "4c", 0.0386, 0.25, 0.9162], ["S", "4c", 0.1886, 0.25, 0.3993], ["S", "8d", 0.1691, 0.5136, 0.652]], "relaxed_in": "r²SCAN+rVV10", "starting_structure": "a guess, made by putting other elements into another crystal's structure, and relaxing or resizing it with learned potentials"}, "ground_state": {"method": "r²SCAN+rVV10", "program": "our DFT code", "energy_above_hull_meV_per_atom": 102, "magnetic_order": "none"}, "notes_on_the_results": {"notes": ["The remaining notes are on the crystal's structure and ground state.", "Another structure of this formula, one from the Materials Project in space group I4/mmm, lies 100 meV per atom below the crystal."]}, "run_times": {"this_property": ["Our DFT code, r²SCAN+rVV10 single point with Bader charges (28 atoms, 48 k-points): 19 s on 16 vCPUs (Intel Xeon)."]}}